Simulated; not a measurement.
{"formula": "In5As3Se3", "space_group": "Pmm2", "property": "Bader charges", "method": {"name": "r²SCAN+rVV10, with Bader's analysis of the density", "program": "our DFT code", "known_error": "In our tests on over 100 crystals, our DFT code's and VASP's mean charges of an element differed by 0.01 e in the median, and by about 0.3 e at most, in perchlorates, where our DFT code's match a calculation with all the electrons."}, "notes": ["Sites are numbered by element in the order of the structure's list, and are given only where an element's atoms differ by 0.05 e or more.", "A Bader charge is not an oxidation state: in a salt it's usually smaller, and in an alloy it also counts how the atoms share the space.", "Our own script averages the atoms' charges, and gives any maximum of the density on a bond between two like atoms of a non-metal or metalloid to those atoms."], "caution": "The crystal's structure or ground state is in some doubt; see the notes after the results.", "structure": {"cell": {"a": 4.221, "b": 12.622, "c": 5.993}, "sites": [["In", "1a", 0, 0, 0], ["In", "2g", 0, 0.3454, 0.0093], ["In", "2h", 0.5, 0.1721, 0.5038], ["As", "1c", 0.5, 0, 0.2573], ["As", "2g", 0, 0.1735, 0.7608], ["Se", "1b", 0, 0.5, 0.7416], ["Se", "2h", 0.5, 0.351, 0.2812]], "relaxed_in": "r²SCAN+rVV10", "starting_structure": "a calculated one, made by putting other elements into a structure from the Materials Project or the Crystallography Open Database and relaxing it with the learned potential PET-OMat"}, "values": {"mean_charges_e": {"In": 0.95, "As": -0.84, "Se": -0.75}, "charges_of_unlike_sites_e": {"In1": 0.84, "In2": 1.05, "In3": 0.91}, "mean_basin_volumes_Å3": {"In": 22.5, "As": 32.3, "Se": 36.7}}, "ground_state": {"method": "r²SCAN+rVV10", "program": "our DFT code", "energy_above_hull_meV_per_atom": 15, "magnetic_order": "none"}, "notes_on_the_results": {"notes": ["The remaining notes are on the crystal's structure and ground state.", "In r²SCAN+rVV10, a gap as narrow as this crystal's is often half the real one, or less."]}, "run_times": {"this_property": ["Our DFT code, r²SCAN+rVV10 single point with Bader charges (11 atoms, 150 k-points): 48 s on 4 vCPUs (AMD EPYC)."]}}